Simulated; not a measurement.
{"formula": "Cs2TeI6", "space_group": "Fm-3m", "property": "relaxed structure and ground state", "method": {"name": "r²SCAN-L", "program": "VASP 6.6.1", "in_general": "The crystal is relaxed with density functional theory in VASP, a plane-wave PAW code, using r²SCAN-L, a meta-GGA functional that takes the density's Laplacian in place of the orbitals' kinetic energy, with spin. DFT starts from a learned potential's guess (PET-MAD or PET-OMat) where that lies near the starting structure, and from the starting structure too where the guess goes far. A few collinear magnetic orders are tried wherever a moment survives, and the relaxation keeps the starting symmetry unless such an order lowers it. All this is at 0 K, for perfectly ordered crystals, without zero-point energy, spin–orbit coupling, a Hubbard U or long-range dispersion forces. VASP gives the energies, forces and stresses, and our own optimiser moves the atoms and the cell, with the stress corrected for the finite cutoff. With moments it converges badly in VASP at these settings. In our tests on 16 small magnets a tenth of its runs failed, and only four crystals had a result after four or more hours on 16 CPUs. Four elements that it doesn't take here converged in it to energies that seem too low by over 0.1 eV per atom, and a compound could do the same.", "caveats": ["Spin–orbit coupling, which is left out, may narrow this gap. In our tests on 207 iodides, pooled over methods from PBE and r²SCAN to hybrids and G₀W₀, it took 0.2 eV off the gap in the median, and up to 0.5.", "In our tests this functional took one or more elements, which it isn't run on, to energies that seem too low by over 0.1 eV per atom. A compound could do the same."]}, "structure": {"cell": {"a": 11.855}, "sites": [["Cs", "8c", 0.25, 0.25, 0.25], ["Te", "4a", 0, 0, 0], ["I", "24e", 0.2495, 0, 0]], "relaxed_in": "r²SCAN-L", "starting_structure": "a calculated one from the Materials Project", "before_relaxation": {"space_group": "Fm-3m", "cell": {"a": 11.865}, "sites": [["Cs", "8c", 0.25, 0.25, 0.25], ["Te", "4a", 0, 0, 0], ["I", "24e", 0.2493, 0, 0]]}}, "values": {"volume_Å3_per_atom": 46.28, "density_g_per_cm3": 4.6, "formation_energy_eV_per_atom": -0.911, "band_gap_eV": 1.43, "least_direct_gap_eV": 1.75, "magnetic_order": "none"}, "measured": ["Measured at an unlisted temperature: a = 11.700 Å (Manojlovic, Bulletin of the Institute of Nuclear Sciences Boris Kidrich 6, 149, 1956; COD 1534979). The relaxed volume is 4.0% larger. Only the cell is compared, since that entry's coordinates are uncertain."], "notes_on_the_results": {"notes": ["Relaxed Cs₂TeI₆: space group Fm-3m, 9 atoms in the primitive cell, 46.28 Å³ per atom, 4.60 g/cm³", "Neighbours: Cs has 12 I at 4.19 Å [CsI₁₂ cuboctahedron]. Te has 6 I at 2.96 Å [TeI₆ octahedron]. I has 1 Te at 2.96 Å and 4 Cs at 4.19 Å.", "Formation energy: −0.911 eV per atom, from bcc Cs (space group Im-3m), trigonal Te (space group P3_121) and solid I₂ (space group Cmce).", "Magnetism: no moments survive from a start with parallel spins.", "Band gap (r²SCAN-L): 1.43 eV, indirect, from Γ to L. The least direct gap is 1.75 eV, at L. Spin–orbit coupling, which is left out, may narrow this gap. In our tests on 207 iodides, pooled over methods from PBE and r²SCAN to hybrids and G₀W₀, it took 0.2 eV off the gap in the median, and up to 0.5."]}, "run_times": {"this_calculation": ["VASP, r²SCAN-L single point (9 atoms, 16 k-points, spin-polarised, light settings): 2.2 min on 4 vCPUs (Intel Xeon).", "The learned potential PET-OMat, finite-difference Hessian to precondition DFT's relaxation, 2 runs (9 atoms): 10 to 11 s each on 4 vCPUs (Intel Xeon).", "VASP, r²SCAN-L relaxation (9 atoms, 16 k-points, 3 steps): 4.1 min on 4 vCPUs (Intel Xeon).", "VASP, r²SCAN-L relaxation (9 atoms, 4×4×4 k-mesh, 3 steps): 2.3 min on 16 vCPUs (AMD EPYC).", "VASP, r²SCAN-L single point with band energies (9 atoms, 3×3×3 k-mesh, bands at 49 k-points): 4.8 min on 4 vCPUs (Intel Xeon).", "Together these used 82 vCPU-minutes."]}}